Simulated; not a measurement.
{"formula": "EuTa2N4", "space_group": "Cmcm", "property": "relaxed structure and formation energy", "method": {"name": "r²SCAN", "program": "dft", "known_error": "On compounds other than oxides and halides in our tests, it missed measured formation enthalpies by 0.06 eV per atom and volumes by 1.6% on average. Its competing phases and elements may have used any of our builds. Put on one zero, their energies agreed within 0.13 meV per atom in nine of ten, but about one magnetic run in fifty ended in another state."}, "notes": ["A learned potential took the relaxation's first steps, and DFT finished it. No distortion of lower symmetry was looked for, except any that an order of spins or orbitals brings, so the crystal may be unstable against one.", "The values with spin–orbit coupling rest on a further run, with no atom moved and the spins started along c. All the others leave it out.", "The hull is built from a list of measured and predicted phases of these elements, in the same method. Most of those were relaxed by a learned potential and then loosely by DFT, which in a few left the potential's cell as it was.", "In our tests the cohesive energies of 22 transition metals missed by 0.4 eV per atom on average, and a compound carries its elements' errors in proportion.", "A label such as N1 counts that element's sites, in the structure's order.", "The formation energy is relative to distorted bcc Eu (antiferromagnetic in r²SCAN), bcc Ta and N₂ molecules.", "Our list of phases has no other structure of this formula, so none was compared.", "r²SCAN can make the volume of a compound of divalent Eu 5% too small. It also binds trivalent Eu too weakly, by about 0.6 eV for each Eu atom beyond its usual error, in our test against measurement.", "r²SCAN can choose the wrong magnetic order in a metal."], "caution": "Some of these results are doubtful; see the notes after them.", "structure": {"cell": {"a": 3.127, "b": 10.33, "c": 10.5}, "sites": [["Eu", "4c", 0, 0.1126, 0.25], ["Ta", "8f", 0, 0.3672, 0.0708], ["N", "4a", 0, 0, 0], ["N", "4c", 0, 0.4304, 0.25], ["N", "8f", 0, 0.2603, 0.6075]], "relaxed_in": "r²SCAN", "before_relaxation": {"source": "a guess, made by putting other elements into another crystal's structure, and relaxing or resizing it with learned potentials", "space_group": "Cmcm", "cell": {"a": 3.133, "b": 10.33, "c": 10.479}, "sites": [["Eu", "4c", 0, 0.1124, 0.25], ["Ta", "8f", 0, 0.3678, 0.0698], ["N", "4a", 0, 0, 0], ["N", "4c", 0, 0.4307, 0.25], ["N", "8f", 0, 0.2616, 0.6077]]}}, "values": {"formation_energy_eV_per_atom": -1.406, "energy_above_hull_meV_per_atom": 0, "cohesive_energy_eV_per_atom": 6.73, "band_gap_eV": 0.0, "states_at_fermi_level_per_eV_per_atom": 0.47, "unenhanced_sommerfeld_coefficient_mJ_per_K2_per_mol_of_atoms": 1.11, "density_g_per_cm3": 11.16, "volume_Å3_per_atom": 12.12, "magnetic_order": "antiferromagnetic", "kind_of_order_is_decided_in_this_method": true, "net_moment_μB_per_formula_unit": 0.0, "formation_energy_with_spin_orbit_eV_per_atom": -1.409, "band_gap_with_spin_orbit_eV": 0.0, "states_at_fermi_level_with_spin_orbit_per_eV_per_atom": 0.61, "dimensions_of_bonding": 3, "is_polar": false, "nearest_neighbours_Å": {"Ta–N": 1.99, "Eu–N": 2.45}, "neighbours": {"Eu": "8 N (2 at 2.45, 4 at 2.53 and 2 at 2.87 Å), 2 Eu at 3.13 Å and 10 Ta (2 at 3.23, 4 at 3.52 and 4 at 3.72 Å) [1 more N at 3.28 Å]", "Ta": "6 N at 1.99 to 2.21 Å, 5 Ta (1 at 3.12, 2 at 3.13 and 2 at 3.24 Å) and 5 Eu (1 at 3.23, 2 at 3.52 and 2 at 3.72 Å) [TaN₆ octahedron, uneven bonds, angles 81 to 97°]", "N1": "4 Ta at 2.21 Å and 2 Eu at 2.87 Å", "N2": "2 Ta at 1.99 Å (142° apart) and 2 Eu at 2.45 Å", "N3": "3 Ta (2 at 2.08 and 1 at 2.17 Å) and 2 Eu at 2.53 Å"}, "lowest_mixture_of_other_formulas": [{"formula": "Eu3Ta2N6", "space_group": "I4/mmm", "share_of_atoms": 0.524, "formation_energy_eV_per_atom": -1.419, "structure_is_by_analogy": true}, {"formula": "Ta3N5", "space_group": "Cmcm", "share_of_atoms": 0.381, "formation_energy_eV_per_atom": -1.274, "structure_is_from": "the Materials Project"}, {"formula": "TaN", "space_group": "P-62m", "share_of_atoms": 0.095, "formation_energy_eV_per_atom": -1.359, "structure_is_from": "the Materials Project"}], "energy_above_that_mixture_meV_per_atom": -48}, "notes_on_the_results": {"notes": ["The states at the Fermi level are averaged over about 0.1 eV. Its bands overlap so little that this average may be what gives it most of them, so they and the Sommerfeld coefficient are only rough.", "Through its 8 N, Eu shares faces with 2 Eu, edges with 10 Ta, and corners with 2 Eu and 4 Ta. Through its 6 N, Ta shares edges with 5 Eu and 5 Ta, and corners with 2 Eu and 3 Ta (Ta–N–Ta 142 to 180°).", "The relaxed crystal is itself among the listed phases, one built by analogy with a form of CeTa₂N₄.", "Its Eu has a moment of about 6 μB, which marks it as trivalent, or nearly so. The real trivalent ion has no moment in its ground state, since its orbital moment, which is left out here, cancels its spin. r²SCAN also puts its one empty majority-spin 4f level at or just above the Fermi level, which closes any real gap or makes it far too narrow.", "It has no gap, as the valence and conduction bands overlap, by at least 0.04 eV. r²SCAN puts europium's filled 4f states too high, which often closes a gap. In that functional the crystal's electrons nearly fill whole bands, so the real one may well be a semiconductor."]}, "run_times": {"relaxation_and_ground_state": ["The learned potential PET-OMat, first guess at the structure, which DFT may not use (14 atoms): 7 s on 4 vCPUs (AMD EPYC).", "r²SCAN single point, 2 runs (14 atoms, spin-polarised): 29 s (80 k-points) and 55 s (192 k-points, light settings) on 4 vCPUs (Intel Xeon).", "r²SCAN single point, 5 runs (spin-polarised): from 17 s (28 atoms, 96 k-points, light settings) to 28 s (56 atoms, 48 k-points, light settings) on 16 vCPUs, summing to 2.0 min.", "r²SCAN relaxation (14 atoms, 240 k-points, spin-polarised, 7 steps): 21 s on 16 vCPUs (Intel Xeon).", "r²SCAN single point (14 atoms, 192 k-points, spin-polarised, light settings): 74 s on 4 vCPUs (Intel Xeon).", "r²SCAN single point, 6 runs (spin-polarised): from 22 s (28 atoms, 96 k-points, light settings) to 2.0 min (56 atoms, 48 k-points, light settings) on 16 vCPUs, summing to 5.4 min.", "r²SCAN relaxation (28 atoms, 108 k-points, spin-polarised, 7 steps): 3.1 min on 16 vCPUs (Intel Xeon).", "r²SCAN single point with band energies (28 atoms, 288 k-points, bands at 156 k-points, spin-polarised): 3.0 min on 16 vCPUs (Intel Xeon).", "r²SCAN single point with density of states (28 atoms, 81 k-points, 648-point k-mesh for the density of states, spin-polarised): 26 s on 16 vCPUs (AMD EPYC).", "r²SCAN+SOC single point with density of states (28 atoms, 81 k-points, 648-point k-mesh for the density of states): 89 s on 16 vCPUs (AMD EPYC).", "Together these used 4.4 vCPU-hours."]}}